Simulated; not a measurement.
{"formula": "LaCoNiAs2", "space_group": "P4/nmm", "property": "electric field gradients and quadrupole couplings", "method": {"name": "r²SCAN", "program": "our DFT code", "known_error": "In our tests on 74 crystals, none a known magnet or with a U, 83 quadrupole couplings lay typically 10% from the measured ones, but small ones can be far off, and in four salts with nearly degenerate d orbitals Fe's Mössbauer splittings were mostly 1.6 to 3 times too large."}, "notes": ["The gradients are for atoms at rest. Vzz is the tensor's principal value of largest size. A coupling is the size of eQVzz/h, for the isotope's tabulated quadrupole moment Q (Stone, IAEA, INDC(NDS)-0833, 2021). A site's number counts its element's sites in the structure's order.", "The gradient at Ni is less sure than the known error says. In our repeats of gradients over 0.3 × 10²¹ V/m² that passed our other checks, our DFT code's and VASP's sizes differed by over a quarter at 17 of 48 sites of Ni and 12 of 44 of Ir, against 4% of all others.", "The gradients are those of the magnetic state, whose order, uneven filling of the orbitals or slight distortion can give a site a gradient or an asymmetry that the structure's symmetry forbids. Where it makes a site's atoms differ, the largest is given. An NQR line leaves out the hyperfine field of that order, which would split it.", "The remaining notes are on the crystal's structure and ground state.", "r²SCAN puts the magnetic metals Cr, Fe and Co too low in energy beside many of their compounds, so one that has been made can seem unstable, most of all where that element is among its competing phases.", "r²SCAN can give a metal moments that are too large, or that the real one lacks, and can choose the wrong order."], "caution": "Some of these results are doubtful; see the notes after them.", "values": {"sites": {"La": {"Vzz_1e21_V_per_m2": -0.68, "asymmetry": 0.0, "isotope": "139La", "quadrupole_coupling_size_MHz": 3.38, "highest_NQR_line_MHz": 0.724}, "Co": {"Vzz_1e21_V_per_m2": -4.5, "asymmetry": 0.0, "isotope": "59Co", "quadrupole_coupling_size_MHz": 45.7, "highest_NQR_line_MHz": 9.79}, "Ni": {"Vzz_1e21_V_per_m2": -1.19, "asymmetry": 0.0, "isotope": "61Ni", "quadrupole_coupling_size_MHz": 4.66, "highest_NQR_line_MHz": 2.33}, "As1": {"Vzz_1e21_V_per_m2": -12.2, "asymmetry": 0.0, "Vzz_axis": "along c", "isotope": "75As", "quadrupole_coupling_size_MHz": 91.8, "highest_NQR_line_MHz": 45.9}, "As2": {"Vzz_1e21_V_per_m2": 2.46, "asymmetry": 0.0, "Vzz_axis": "along c (towards a neighbouring Ni)", "isotope": "75As", "quadrupole_coupling_size_MHz": 18.5, "highest_NQR_line_MHz": 9.25}}}, "structure": {"origin_choice": 2, "cell": {"a": 4.23, "c": 9.474}, "sites": [["La", "2c", 0.25, 0.25, 0.2466], ["Co", "2a", 0.75, 0.25, 0], ["Ni", "2c", 0.25, 0.25, 0.6153], ["As", "2b", 0.75, 0.25, 0.5], ["As", "2c", 0.25, 0.25, 0.8747]], "relaxed_in": "r²SCAN", "starting_structure": "a calculated one from the Open Quantum Materials Database"}, "ground_state": {"method": "r²SCAN", "program": "our DFT code", "energy_above_hull_meV_per_atom": 44, "magnetic_order": "ferromagnetic", "kind_of_order_is_decided_in_this_method": false}, "notes_on_the_results": {"notes": ["By Löwdin's projections, As1's p orbital along the axis of Vzz holds 1.34 electrons, and the two across it 1.15 each on average; As2's p orbital along the axis of Vzz holds 1.28 electrons, and the two across it 1.29 each on average. These counts move charge from anions to cations, so they compare only between sites with like neighbours, and to about 0.03 electron. In our tests an imbalance of under 0.2 electron followed the gradient poorly.", "At La, Co and Ni, a coarser mesh of k-points may change the gradient by up to a quarter, or by 0.04 × 10²¹ V/m² where it is small.", "The remaining notes are on the crystal's structure and ground state.", "The magnetic order is undecided, since the lowest states are too close to rank with confidence."]}, "run_times": {"this_property": ["Our DFT code, r²SCAN single point with electric field gradients, 2 runs (10 atoms, spin-polarised): 50 s (1,152 k-points) and 93 s (2,352 k-points) on 16 vCPUs (AMD EPYC).", "Our DFT code, r²SCAN single point (10 atoms, 576 k-points, spin-polarised): 37 s on 16 vCPUs (AMD EPYC).", "Together these used 48 vCPU-minutes."]}}